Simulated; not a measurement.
{"formula": "Ba4AlP4", "space_group": "P4_2/nmc", "property": "relaxed structure and formation energy", "method": {"name": "r²SCAN+rVV10", "program": "dft", "known_error": "On compounds with a large volume per atom in our tests, it missed measured formation enthalpies by 0.06 eV per atom and volumes by 1.7% on average. Its competing phases and elements may have used any of our builds. Put on one zero, their energies agreed within 0.13 meV per atom in nine of ten, but about one magnetic run in fifty ended in another state."}, "notes": ["A learned potential took the relaxation's first steps, and DFT finished it. No distortion of lower symmetry was looked for, except any that an order of spins or orbitals brings, so the crystal may be unstable against one.", "The hull is built from a list of measured and predicted phases of these elements, in the same method. Most of those were relaxed by a learned potential and then loosely by DFT, which in a few left the potential's cell as it was.", "The states at the Fermi level are averaged over about 0.1 eV.", "The formation energy is relative to bcc Ba, fcc Al and black P (measured enthalpies usually start from red P or else from white P, which lies higher).", "Our list of phases has no other structure of this formula, so none was compared."], "caution": "Some of these results are doubtful; see the notes after them.", "structure": {"origin_choice": 2, "cell": {"a": 9.174, "c": 6.706}, "sites": [["Ba", "8g", 0.25, 0.02, 0.5676], ["Al", "2a", 0.75, 0.25, 0.75], ["P", "8g", 0.25, 0.5287, 0.0561]], "relaxed_in": "r²SCAN+rVV10", "before_relaxation": {"source": "a calculated one from the Alexandria database", "space_group": "P4_2/nmc", "origin_choice": 2, "cell": {"a": 9.261, "c": 6.742}, "sites": [["Ba", "8g", 0.25, 0.0193, 0.5653], ["Al", "2a", 0.75, 0.25, 0.75], ["P", "8g", 0.25, 0.5293, 0.0548]]}}, "values": {"formation_energy_eV_per_atom": -1.155, "energy_above_hull_meV_per_atom": 94, "cohesive_energy_eV_per_atom": 4.14, "band_gap_eV": 0.0, "states_at_fermi_level_per_eV_per_atom": 0.78, "unenhanced_sommerfeld_coefficient_mJ_per_K2_per_mol_of_atoms": 1.85, "density_g_per_cm3": 4.12, "volume_Å3_per_atom": 31.36, "magnetic_order": "ferromagnetic", "kind_of_order_is_decided_in_this_method": false, "net_moment_μB_per_formula_unit": 0.86, "dimensions_of_bonding": 3, "is_polar": false, "nearest_neighbours_Å": {"Al–P": 2.41, "Ba–Al": 3.27}, "neighbours": {"Ba": "1 Al at 3.27 Å and 6 P (3 at 3.31, 2 at 3.32 and 1 at 3.46 Å) [BaP₆ octahedron, angles 70 to 101°]", "Al": "4 P at 2.41 Å and 4 Ba at 3.27 Å [AlP₄ tetrahedron, angles 107 to 115°]", "P": "1 Al at 2.41 Å and 6 Ba (3 at 3.31, 2 at 3.32 and 1 at 3.46 Å)"}, "lowest_mixture_of_other_formulas": [{"formula": "Ba3AlP3", "space_group": "Cmce", "share_of_atoms": 0.778, "formation_energy_eV_per_atom": -1.251, "structure_is_from": "the Materials Project"}, {"formula": "Ba5P4", "space_group": "Cmce", "share_of_atoms": 0.125, "formation_energy_eV_per_atom": -1.291, "structure_is_from": "the Materials Project"}, {"formula": "Ba3P4", "space_group": "Fdd2", "share_of_atoms": 0.097, "formation_energy_eV_per_atom": -1.186, "structure_is_from": "the Materials Project"}], "energy_above_that_mixture_meV_per_atom": 94}, "notes_on_the_results": {"notes": ["Through its 6 P, Ba shares a face with 1 Al, edges with 12 Ba, and corners with 6 Ba (Ba–P–Ba 163 to 165°) and 3 Al. Through its 4 P, Al shares faces with 4 Ba, and corners with 12 Ba.", "The magnetic order is undecided, since the lowest states are too close to rank with confidence. DFT often gives a metal weak moments that the real one lacks, so this one's may not be real."]}, "run_times": {"relaxation_and_ground_state": ["The learned potential PET-MAD, first guess at the structure, which DFT may not use (18 atoms): 11 s on 4 vCPUs (AMD EPYC).", "r²SCAN+rVV10 single point, 2 runs (18 atoms): 11 s (54 k-points, light settings) and 19 s (16 k-points, spin-polarised) on 4 vCPUs (AMD EPYC).", "r²SCAN+rVV10 single point, 9 runs (18 atoms): from 9 s to 35 s (both of those: 54 k-points, spin-polarised, light settings) on 16 vCPUs (AMD EPYC), summing to 2.8 min.", "r²SCAN+rVV10 relaxation (18 atoms, 72 k-points, spin-polarised, 4 steps): 24 s on 16 vCPUs (AMD EPYC).", "r²SCAN+rVV10 single point with band energies, 2 runs (18 atoms, 160 k-points, spin-polarised): 22 s (bands at 9 k-points) and 37 s (bands at 66 k-points) on 16 vCPUs (AMD EPYC).", "Together these used 69 vCPU-minutes."]}}